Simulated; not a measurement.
{"formula": "MgZn3Se4", "space_group": "P-43m", "property": "a dopant's or impurity's charge states, levels and formation energy", "of": {"defect": "Na on Mg's site"}, "series": ["Guests on Mg's site in MgZn3Se4 (P-43m)", "Na on Mg's site in different crystals"], "results": {"r²SCAN": {"method": {"name": "r²SCAN supercell at one k-point, searched from several starting structures in PBEsol, corrected for its size, and set against HSE06's band edges, with the energies of the states that are stable or nearly so from a larger supercell of 96 atoms", "program": "VASP 6.6.1 for the supercells and the alignment of the band edges, and our DFT code for the host's permittivities, gap in HSE06 and competing phases, with our own scripts for the search, the relaxations and the size correction", "known_error": "As it's run here, 23 levels of single acceptors were 0.20 eV from measured ones on average, or 48% of their mean depth, and mostly too deep. It gave no value for 1 more, which may be the harder ones. The tests of the method as it's run here weren't blind: the calculation, and our rules for which values count, were refined after results on those cases had been seen, though nothing was fitted to them. With earlier builds and no larger supercell, a blind test missed our pass mark on 15 acceptors, whose depths were 0.20 eV from measured ones on average (75% of the mean depth), and mostly too large. Localised holes have come out as much as 0.8 eV too deep, which for Zn in Ga₂O₃ was 108% of the measured depth. Formation energies were checked only for 8 interstitial 3d metals in Si, and were 0.43 eV (16%) from measured ones on average, and mostly too low.", "formation_energies": "They are VASP's, all raised by 0.02 eV, which is our DFT code's difference from it on single points at a charge of −1, each with its own elements. That is because VASP's PAW files here are lighter."}, "values": {"host_band_gap_in_HSE06_eV": 2.64, "stable_charges": [0, -1], "further_charges_may_be_stable": true, "transition_levels": [{"charges": "0/-1", "rests_on": "the carrier's orbital in the distorted cell without it, which avoids self-interaction", "above_valence_band_eV": 0.6, "below_conduction_band_eV": 2.04, "kind": "hole localised at the defect"}], "formation_energy_with_fermi_level_at_valence_band_top_eV": {"0": 1.33, "-1": 1.93}, "formation_energy_with_fermi_level_in_mid_gap_eV": 0.61, "growth_for_these_energies": {"favours_the_defect": "most", "chemical_potentials_from_elements_at_0_K_eV": {"Na": -1.96, "Mg": -2.9}, "in_equilibrium_with": ["the phases into which the crystal would decompose, in its place", "solid NaSe₂ from the Materials Project", "solid Na₂Mg₂Se₃ from Alexandria", "solid MgSe from the Materials Project"]}, "unpaired_electrons": {"0": 1, "-1": 0}, "capture_of_a_carrier": {"charge_before": 0, "captures": "electron", "zero_phonon_line_eV": 2.04, "relaxation_energy_eV": 0.35, "mean_phonon_energy_meV": 21, "huang_rhys_factor": 16.4, "classical_barrier_to_nonradiative_capture_eV": 2.08, "emission_peak_if_radiative_eV": 1.69, "emission_width_at_300_K_eV": 0.32}}, "bader_charges": {"method": "Bader's partition of r²SCAN's density in our DFT code, on VASP's structures and spins, in units of e. They are usually much smaller than formal charges.", "by_the_cell's_charge": {"−1": {"guest": 0.82, "atom_that_it_replaces": 1.64, "nearest_neighbours": [{"element": "Se", "count": 4, "mean_charge": -0.95, "in_the_perfect_crystal": -1.04}]}}}, "second_code": {"method": "Our DFT code repeated the stable states in r²SCAN as single points on VASP's structures and spins, with its own PAW files and its own energies of the elements. It then searched each for a lower electronic state, with the spin free and the atoms held. The structures, the band edges, any change in a larger supercell and any hydrogen-like estimate are taken from the first calculation, so those aren't checked. For a localised carrier only the closed shell at its structure was repeated, since its energy is taken from that.", "levels_above_valence_band": {"(0/−1)": {"VASP_eV": 0.6, "dft_eV": 0.6, "difference_as_percent_of_the_gap": -0.2}}, "formation_energy_from_the_elements_in_mid_gap": {"VASP_eV": 1.53, "dft_eV": 1.55, "difference_as_percent": 1.3}, "search_by_charge": {"−1": "It found no state more than 0.05 eV lower."}}}, "HSE06": {"method": {"name": "HSE06 supercell at one k-point, with the atoms relaxed from where r²SCAN left them after a search in PBEsol, and also from where the other hybrid did, and corrected for its size, with r²SCAN's changes of energy in a larger supercell of 96 atoms", "program": "Our DFT code, after the semilocal runs in VASP 6.6.1, with our own scripts for the search, the relaxations and the size correction", "known_error": "As it's run here, 22 levels of single acceptors were 0.12 eV from measured ones on average, or 29% of their mean depth. It gave no value for 2 more, which may be the harder ones. The tests of the method as it's run here weren't blind: the calculation, and our rules for which values count, were refined after results on those cases had been seen, though nothing was fitted to them. It usually binds a localised hole less deeply than the study in r²SCAN does."}, "values": {"host_band_gap_eV": 2.64, "stable_charges": [1, 0, -1], "further_charges_may_be_stable": true, "transition_levels": [{"charges": "+1/0", "above_valence_band_eV": 0.2, "below_conduction_band_eV": 2.44}, {"charges": "0/-1", "above_valence_band_eV": 0.26, "below_conduction_band_eV": 2.38}], "capture_of_a_carrier": {"charge_before": 0, "captures": "electron", "zero_phonon_line_eV": 2.38, "relaxation_energy_eV": 0.41, "mean_phonon_energy_meV": 21, "huang_rhys_factor": 19.4, "classical_barrier_to_nonradiative_capture_eV": 2.33, "emission_peak_if_radiative_eV": 1.96, "emission_width_at_300_K_eV": 0.35}}}, "DD-RSH-CAM": {"method": {"name": "DD-RSH-CAM supercell at one k-point, with the atoms relaxed from where r²SCAN left them after a search in PBEsol, and corrected for its size, with r²SCAN's changes of energy in a larger supercell of 96 atoms", "program": "Our DFT code, after the semilocal runs in VASP 6.6.1, with our own scripts for the search, the relaxations and the size correction", "known_error": "As it's run here, 20 levels of single acceptors were 0.53 eV from measured ones on average, or 122% of their mean depth, and mostly too deep. We count that as a miss. It gave no value for 4 more, which may be the harder ones. The tests of the method as it's run here weren't blind: the calculation, and our rules for which values count, were refined after results on those cases had been seen, though nothing was fitted to them. Localised holes have come out over 1 eV too deep, which for Li in MgO is over 150% of the measured depth."}, "values": {"host_band_gap_eV": 3.37, "stable_charges": [1, 0, -1], "further_charges_may_be_stable": true, "transition_levels": [{"charges": "+1/0", "above_valence_band_eV": 0.54, "below_conduction_band_eV": 2.83}, {"charges": "0/-1", "above_valence_band_eV": 0.56, "below_conduction_band_eV": 2.81}], "capture_of_a_carrier": {"charge_before": 0, "captures": "electron", "zero_phonon_line_eV": 2.81, "relaxation_energy_eV": 0.48, "mean_phonon_energy_meV": 22, "huang_rhys_factor": 22.4, "classical_barrier_to_nonradiative_capture_eV": 2.79, "emission_peak_if_radiative_eV": 2.33, "emission_width_at_300_K_eV": 0.38}}}}, "agreement": "The functionals r²SCAN, HSE06 and DD-RSH-CAM agree that this defect can turn negative (an acceptor level), but not on whether it can also turn positive (a donor level): in r²SCAN it is stable at a charge of 0 and −1; in HSE06 and DD-RSH-CAM at +1, 0 and −1. A level counts here however deep it is, and needn't dope the crystal. Further charges may be stable in each. Of the levels that can be compared, (0/−1) differs most: r²SCAN, HSE06 and DD-RSH-CAM put it 23%, 10% and 17% of the way up their gaps, and differ by 13% of the gap. These results aren't independent: the hybrids start from r²SCAN's structures and spins, or from each other's, and try no other charge, and r²SCAN takes HSE06's band edges.", "formation_energy_from_the_elements_in_mid_gap": {"about": "The guest comes from its element at 0 K, and any atom that it replaces returns to its own, so no compound limits their chemical potentials. The Fermi level is in the middle of HSE06's gap, and each method has its own lowest charge there. The elements have r²SCAN's structures and magnetic orders in each method, but for weak moments and moves worth under 0.05 eV, and any change that r²SCAN found in a larger supercell is added in each. Unless it's noted otherwise, the r²SCAN and rev-vdW-DF2 values are VASP's, shifted by our DFT code's difference from it on single points in r²SCAN. The HSE06 value comes from the same code and supercells as its levels, with no dispersion forces. The rev-vdW-DF2 value comes from single points in VASP on r²SCAN's structures and spins, at each charge within 0.5 eV of the lowest in r²SCAN. HSE06's and rev-vdW-DF2's formation energies haven't been checked against measurements.", "r²SCAN": {"program": "VASP, shifted towards our DFT code", "charge": -1, "energy_eV": 1.55}, "HSE06": {"program": "our DFT code", "charge": -1, "energy_eV": 1.66, "by_charge_with_fermi_level_at_valence_band_top_eV": {"+1": 2.52, "0": 2.71, "−1": 2.98}}, "rev-vdW-DF2": {"program": "VASP, shifted towards our DFT code", "charge": -1, "energy_eV": 1.62}, "agreement": {"on_the_sign": "they agree", "spread_eV": 0.11, "spread_as_percent_of_the_mean_size": 7}}, "explaining_quantities": {"about": "These are for the first supercell, and the charges that came out stable, except those whose energy is only an estimate. Each functional relaxes from the last one's structure, and stops once it's predicted to gain under 8 meV more (16 in r²SCAN, after its first step), so distances may be a few hundredths of an Å off its own minimum, or still the last one's. One k-point can split bonds that should be equal, by as much as 6% for a soft centre in a narrow gap, and so a splitting of that size doesn't show a real distortion. A guest's move off its site may be false too. Orbitals are Kohn–Sham ones at the supercell's one k-point, which misses the band edges, and count from that functional's own valence-band top with no correction for the cell's charge, so they aren't transition levels. The nearest atoms needn't all be bonded.", "host_band_edges_on_r²SCAN's_structure_with_the_mean_potentials_aligned": {"r²SCAN": {"valence_band_top_eV": 0.0, "conduction_band_bottom_eV": 2.12}, "HSE06": {"valence_band_top_eV": -0.35, "conduction_band_bottom_eV": 2.29}}, "host_static_permittivity_in_r²SCAN_principal_values": [8.8, 8.8, 8.8], "r²SCAN": {"moments_and_shares": "within VASP's atomic spheres", "nearest_atoms_of_the_replaced_atom_Å": {"Se": [2.55, 2.55, 2.55, 2.55]}, "by_charge": {"0": {"nearest_atoms_Å": {"Se": [2.67, 2.68, 2.68, 2.77]}, "guest_off_its_site_Å": 0.17, "largest_move_of_a_host_atom_Å": 0.4, "percent_of_the_trapped_carrier_on_the_guest": 2}, "-1": {"no_atom_moved_in_this_functional": true, "nearest_atoms_Å": {"Se": [2.66, 2.66, 2.66, 2.66]}, "guest_off_its_site_Å": 0.02, "largest_move_of_a_host_atom_Å": 0.12, "the_cell's_moment_μB": 0, "highest_filled_orbital": {"eV": -0.06, "percent_on_the_guest": 1}, "lowest_empty_orbital": {"eV": 3.65, "percent_on_the_guest": 0}}}}, "HSE06": {"moments_and_shares": "Hirshfeld's and Voronoi's, in our DFT code", "nearest_atoms_of_the_replaced_atom_Å": {"Se": [2.54, 2.54, 2.54, 2.54]}, "by_charge": {"+1": {"nearest_atoms_Å": {"Se": [2.72, 2.74, 2.74, 2.97]}, "guest_off_its_site_Å": 0.57, "largest_move_of_a_host_atom_Å": 1.05, "the_cell's_moment_μB": 0, "highest_filled_orbital": {"eV": -0.21, "percent_on_the_guest": 3}, "lowest_empty_orbital": {"eV": 2.05, "percent_on_the_guest": 6}}, "0": {"nearest_atoms_Å": {"Se": [2.68, 2.69, 2.69, 2.8]}, "guest_off_its_site_Å": 0.19, "largest_move_of_a_host_atom_Å": 0.45, "the_cell's_moment_μB": 1, "moment_on_the_guest_μB": 0.03, "highest_filled_orbital": {"eV": -0.2, "percent_on_the_guest": 4}, "lowest_empty_orbital": {"eV": 0.37, "percent_on_the_guest": 6}}, "-1": {"nearest_atoms_Å": {"Se": [2.67, 2.67, 2.67, 2.67]}, "guest_off_its_site_Å": 0.01, "largest_move_of_a_host_atom_Å": 0.14, "the_cell's_moment_μB": 0, "highest_filled_orbital": {"eV": -0.09, "percent_on_the_guest": 4}, "lowest_empty_orbital": {"eV": 4.24, "percent_on_the_guest": 0}}}}, "DD-RSH-CAM": {"moments_and_shares": "Hirshfeld's and Voronoi's, in our DFT code", "nearest_atoms_of_the_replaced_atom_Å": {"Se": [2.53, 2.53, 2.53, 2.53]}, "by_charge": {"+1": {"nearest_atoms_Å": {"Se": [2.7, 2.71, 2.72, 2.96]}, "guest_off_its_site_Å": 0.57, "largest_move_of_a_host_atom_Å": 1.03, "the_cell's_moment_μB": 0, "highest_filled_orbital": {"eV": -0.19, "percent_on_the_guest": 3}, "lowest_empty_orbital": {"eV": 2.57, "percent_on_the_guest": 6}}, "0": {"nearest_atoms_Å": {"Se": [2.66, 2.67, 2.67, 2.81]}, "guest_off_its_site_Å": 0.2, "largest_move_of_a_host_atom_Å": 0.48, "the_cell's_moment_μB": 1, "moment_on_the_guest_μB": 0.03, "highest_filled_orbital": {"eV": -0.18, "percent_on_the_guest": 4}, "lowest_empty_orbital": {"eV": 0.95, "percent_on_the_guest": 6}}, "-1": {"no_atom_moved_in_this_functional": true, "nearest_atoms_Å": {"Se": [2.64, 2.64, 2.64, 2.64]}, "guest_off_its_site_Å": 0.02, "largest_move_of_a_host_atom_Å": 0.12, "the_cell's_moment_μB": 0, "highest_filled_orbital": {"eV": -0.08, "percent_on_the_guest": 4}, "lowest_empty_orbital": {"eV": 4.95, "percent_on_the_guest": 0}}}}}, "structure": {"host": {"relaxed_in": "r²SCAN", "relaxed_by": "our DFT code", "cell": {"a": 5.738}, "sites": [["Mg", "1a", 0, 0, 0], ["Zn", "3c", 0, 0.5, 0.5], ["Se", "4e", 0.2562, 0.2562, 0.2562]], "starting_structure": "an ordered model of a disordered alloy, made by putting other elements into a structure from the Materials Project or the Crystallography Open Database and relaxing it with the learned potential PET-OMat"}, "defect_in_r²SCAN": {"supercell_vectors_Å": [[-5.738, -5.738, 5.738], [-5.738, 5.738, 5.738], [-5.738, 0.0, -11.475]], "the_16_nearest_atoms_from_the_guest_by_charge_Å": {"0": [["Se", -1.6, -1.42, 1.6], ["Se", 1.43, 1.6, 1.6], ["Se", -1.59, 1.6, -1.44], ["Se", 1.59, -1.6, -1.61], ["Zn", 2.84, -2.84, 0.16], ["Zn", -0.18, -2.84, -2.86], ["Zn", 2.86, 0.16, -2.85], ["Zn", -0.14, -2.76, 2.98], ["Zn", -2.98, -2.76, 0.14], ["Zn", -0.13, 2.99, -2.77], ["Zn", 2.78, 0.15, 2.98], ["Zn", 2.77, 2.99, 0.13], ["Zn", -2.98, 0.15, -2.78], ["Zn", -2.94, 2.96, 0.04], ["Zn", -0.04, 2.96, 2.94], ["Zn", -2.96, 0.05, 2.95]], "-1": [["Se", -1.52, 1.53, -1.55], ["Se", -1.51, -1.57, 1.53], ["Se", 1.53, -1.56, -1.52], ["Se", 1.54, 1.52, 1.55], ["Zn", -2.85, -0.06, 2.86], ["Zn", -2.85, 2.87, -0.04], ["Zn", -2.85, 0.02, -2.89], ["Zn", 2.88, 2.86, 0.04], ["Zn", 0.04, 2.87, 2.88], ["Zn", 2.88, -0.06, -2.86], ["Zn", 0.0, 2.87, -2.88], ["Zn", 2.88, 0.02, 2.88], ["Zn", -2.86, -2.91, 0.04], ["Zn", 2.88, -2.91, -0.04], ["Zn", 0.06, -2.91, -2.89], ["Zn", -0.03, -2.91, 2.89]]}}}, "notes": {"on all the methods": ["Charges from +3 to −1 were calculated, in a supercell of 48 atoms whose images lie 9.9 Å apart. There, at one mean-value k-point, away from Γ, VASP relaxed 50 defect structures with PBEsol, and then, with r²SCAN, the best at each charge that the defect held. A relaxation stops, often at its first step in the second functional, once it is predicted to gain under 4 meV more in the first or 8 meV in the second (16 after its first step), and that gain is counted. One that runs out of steps may have up to 50 meV left. The size correction (after Kumagai and Oba) uses a static permittivity of 8.8. Of the structures in PBEsol, 28 began from random distortions, at charges of +1, 0 and −1. Where PBEsol left other forms near the best there, the lowest few were relaxed in r²SCAN too. Last, four in PBEsol began from the best structure of a nearby charge. That stage, with its finds carried to nearby charges, lowered the first supercell's own state by 0.09 eV at +1.", "Only the nearest neighbours are listed, so longer bonds may be left out.", "Every value leaves out spin–orbit coupling, which in r²SCAN narrows the host's gap by 0.12 eV (6%).", "The host was relaxed with its symmetry kept. On a coarser k-mesh that both codes took, VASP's gap with the supercell's PAW files differs from our DFT code's in HSE06 by −0.017 eV (−0.7%), and in DD-RSH-CAM by −0.040 eV (−1.2%).", "DD-RSH-CAM's share of exact exchange comes from the electronic permittivity in r²SCAN, and wasn't made self-consistent. Fitted to the screening in the random-phase approximation on r²SCAN's bands, its inverse range is 1.21 Å⁻¹.", "The search can still miss a lower structure. In 91 settled defects of a random sample, twelve further random starting structures at each charge that they held lowered the least energy at some Fermi level by over 0.1 eV in 11, in r²SCAN's first supercell. The median of those falls was 0.4 eV (17% of the gap), and the largest 1.9 eV. Counting unstable charges too, 27 of 424 states fell by over 0.1 eV. This record's values include no such further random structures.", "At a charge of +1, the stage with random starts replaced the search's earlier state, for a gain of under 0.5 eV. That earlier state didn't go on to any larger supercell or hybrid, where it could be the lower. ", "To scale any error here, 0.1 eV is 3.8% of this crystal's gap in HSE06. The tests and other runs of ours that the methods' notes cite mostly used earlier builds of the programs."], "on r²SCAN": ["Aligned by the mean electrostatic potential, HSE06's valence-band top lies 0.35 eV below r²SCAN's, and its conduction-band bottom 0.17 eV above r²SCAN's, whose gap is 2.12 eV with the supercell's settings. Unless it is said below, a deep level stays put while those edges move, so its depth changes by that edge's shift.", "With r²SCAN, VASP also relaxed the states that are stable or nearly so in a larger supercell, of 96 atoms whose images lie 14.1 Å apart, and corrected them likewise. That changed their energies by −0.02 eV at 0 with the hole trapped and +0.01 eV at −1. One more state was run in that cell, but at a charge of 0 in a form that isn't r²SCAN's stable one, a carrier that was held in the first cell didn't stay localised there by our test, which can be too strict, so its energy is less sure. The results include those changes, while the structures and the relaxation that follows a capture are the first cell's. Any other charge takes the change of the nearest one that was repeated without a trapped carrier. Counting from the valence-band top, the first cell alone gave (0/−1) at 0.57 eV.", "At the level (0/−1) the hole is localised on a single Se (one with 1 Na and 3 Zn neighbours). Its energy is taken from the orbital that it empties, in the distorted cell with that orbital filled, since r²SCAN would spread it out, and moves with the valence-band top from r²SCAN to HSE06. It isn't known whether the defect can turn positive, since no starting structure put a second hole into the first one's distortion.", "At a charge of −1, it has 4 Se at 2.66 Å, where Mg had 4 Se at 2.55 Å. At a charge of 0 the defect has the localised hole. 58% of its orbital is on one Se, with 14% in all on two more Se nearby. The first Se's 3 bonds to Zn, of 2.42 Å, lengthen by 0.08 Å, and its bond to Na, of 2.66 Å, lengthens by 0.11 Å. The Se moves 0.24 Å relative to those neighbours.", "These energies put the crystal 14 meV per atom above its competing phases of other formulas, which is within the functional's error, so it is taken as level with them, which narrows the chemical potentials' range or fixes them.", "At a charge of 0 the defect can capture an electron from the conduction-band bottom, which frees 2.04 eV. The atoms then move, by 3.8 amu^½ Å in mass-weighted distance, and give 0.35 eV to phonons, so the emission peaks at 1.69 eV. Of that relaxation, 0.11 eV is the correction for the cell's size, mostly for the ions' polarisation beyond it. The motion and its forces are only those within the cell. By the forces that set off that motion, the phonons' mean energy is 21 meV, and so the Huang–Rhys factor is 16. That makes the band 0.20 eV wide at half its height in the cold, and 0.32 eV at 300 K. The two states' parabolas cross 2.1 eV up, which is the classical barrier to capture without light. Any error in HSE06's gap passes into these energies. Stiff modes rule the phonons' mean energy, so the Huang–Rhys factor is a lower bound. In our tests of an earlier version of this method in GaN, emission peaks were 0.15 to 0.9 eV too low, or 4 to 26% of its gap.", "With the Fermi level less than 0.71 eV below the conduction-band bottom its energy is below zero, so it would form until it had pushed the Fermi level back.", "HSE06 often makes so wide a gap too narrow, by a few tenths of an eV or, in the widest, by over 2 eV, so levels may lie further from one edge or both than is given, and one just inside the true gap may be missed. The edges' error also passes into the formation energies of charged states, and of those with a shallow or localised carrier.", "The chemical potentials rest on energies at 0 K in r²SCAN, by our DFT code, of the elements, the host and any competing phases, each relaxed within its symmetry and searched for lower magnetic states in small cells. Those phases were picked from lists of known and predicted crystals by earlier calculations and learned potentials' estimates, so one may have been missed. Unmeasured cells that seem to be only the host with a little of the guest weren't counted.", "The potentials depend on a compound of which our lists have no measured structure. If it isn't really so stable, the defect would usually cost less."], "on HSE06": ["Our DFT code then relaxed the perfect cell and six of the defect's structures in HSE06, on the same lattice. The perfect cell's atoms moved by up to 0.01 Å, which gained 0.00 eV, and the defect's structures were given the same moves beforehand. The valence-band top and the gap of 2.64 eV are HSE06's by our DFT code for the crystal's own cell, whose atoms were relaxed likewise, but on a k-mesh and with its symmetry kept. That hardly changed the gap.", "At each structure's end our DFT code searched for a lower electronic state, with the net spin free. The atoms were held in that search, so it can miss a state that is lower only once they have moved. For the states that count it found none more than 0.03 eV lower.", "At a charge of +2 the defect was also relaxed from the structure and spin that it has in DD-RSH-CAM, which gave no clearly lower state that it holds tightly.", "With r²SCAN, VASP also relaxed the states that are stable or nearly so in a larger supercell, of 96 atoms whose images lie 14.1 Å apart, and corrected them likewise. That changed their energies by −0.02 eV at 0 and +0.01 eV at −1. One more state was run in that cell, but at a charge of 0 in a form that isn't r²SCAN's stable one, a carrier that was held in the first cell didn't stay localised there by our test, which can be too strict, so its energy is less sure. HSE06 wasn't run in that cell, and its energies at those charges are given the same changes. Any other charge takes the change of the nearest one that was repeated without a trapped carrier. Where its own hole is spread and not trapped, that state takes the change of the one without it.", "As the Fermi level rises through the gap, the defect's charge goes from +1 to 0, then −1. (+1/0) lies 0.20 eV above the valence-band top and 2.44 eV below the conduction-band bottom. (0/−1) lies 0.26 eV above the valence-band top and 2.38 eV below the conduction-band bottom.", "Counting from the valence-band top, the study from r²SCAN's energies, in the same gap, has (0/−1) at 0.60 eV. That study's energy at a charge of 0 isn't plain r²SCAN's, whose self-interaction tends to spread a carrier. The trapped hole's energy is taken from its orbital, as calculated in the same structure without that carrier.", "At a charge of −1, it has 4 Se at 2.67 Å, where Mg had 4 Se at 2.54 Å. At a charge of 0, with one unpaired electron and 54% of the atoms' spin on one Se, it has 4 Se at 2.68 to 2.80 Å, where Mg had 4 Se at 2.54 Å. At a charge of +1, it has 4 Se at 2.72 to 2.97 Å, where Mg had 4 Se at 2.54 Å, and lies 0.6 Å off the site, and one Se atom has moved 1.0 Å away from the defect's site, and two Se have formed a bond of 2.38 Å.", "The defect's own relaxation in HSE06 gained 0.02 eV at +1, 0.01 eV at 0 and 0.01 eV at −1. With self-interaction taken out, the study in r²SCAN traps a hole 0.60 eV from the valence-band top, at a charge of 0. Methods can differ by half an eV or more on such a carrier, even on one structure.", "At a charge of 0 the defect can capture an electron from the conduction-band bottom, which frees 2.38 eV. The atoms then move, by 4.0 amu^½ Å in mass-weighted distance, and give 0.41 eV to phonons, so the emission peaks at 1.96 eV. Of that relaxation, 0.12 eV is the correction for the cell's size, mostly for the ions' polarisation beyond it. The motion and its forces are only those within the cell. By the forces that set off that motion, the phonons' mean energy is 21 meV, and so the Huang–Rhys factor is 19. That makes the band 0.22 eV wide at half its height in the cold, and 0.35 eV at 300 K. The two states' parabolas cross 2.3 eV up, which is the classical barrier to capture without light. Any error in HSE06's gap passes into these energies. Stiff modes rule the phonons' mean energy, so the Huang–Rhys factor is a lower bound. This hybrid's light, as it's calculated here, wasn't checked against measurement. In r²SCAN a carrier at a charge of 0 didn't stay localised in the larger supercell. The hybrid wasn't run there, so the first cell's small size may be what holds its own, and this capture's numbers are less sure.", "These further numbers aren't settled. A state at a charge of +2 isn't counted, since a carrier is held only weakly or loosely, and a distortion that wasn't calculated might trap it. If it is counted, then by HSE06's own states, at +2, +1, 0 and −1, the uncounted state at a charge of +2 misses being stable by 0.46 eV. The energy of so spread a hole depends on the cell. At its one k-point, the perfect crystal's highest filled level lies 0.44 eV below the valence-band top, and the hole gains up to 0.12 eV by exchange with itself.", "No starting structure put a second hole into the first one's distortion, so a state with two may lie lower than any here, which would deepen its level or add one.", "The charge 0 is stable by only 0.03 eV, which is within this method's error, so it may not be stable at all. HSE06 often makes so wide a gap too narrow, by a few tenths of an eV or, in the widest, by over 2 eV, so levels may lie further from one edge or both than is given, and one just inside the true gap may be missed.", "The search can miss holes that are trapped on separate anions, and the hybrid was given a further start for them only where its notes say so, on one choice of atoms. So a state with several holes may lie lower than any here, by some tenths of an eV or more, which would move or add levels on the valence band's side.", "This Na has no valence electron left to give once the defect's charge is −1, so at +1 the further holes are on the host's atoms."], "on DD-RSH-CAM": ["Our DFT code then relaxed the perfect cell and five of the defect's structures in DD-RSH-CAM, on the same lattice. The perfect cell's atoms moved by up to 0.02 Å, which gained 0.04 eV, and the defect's structures were given the same moves beforehand. The valence-band top and the gap of 3.37 eV are DD-RSH-CAM's by our DFT code for the crystal's own cell, whose atoms were relaxed likewise, but on a k-mesh and with its symmetry kept. That widened the gap by 0.01 eV. DD-RSH-CAM's share of exact exchange falls from 100% at short range to 17% at long range, which is the inverse of the crystal's electronic permittivity, and is half way between at 0.4 Å.", "At each structure's end our DFT code searched for a lower electronic state, with the net spin free. The atoms were held in that search, so it can miss a state that is lower only once they have moved. For the states that count it found none more than 0.03 eV lower.", "With r²SCAN, VASP also relaxed the states that are stable or nearly so in a larger supercell, of 96 atoms whose images lie 14.1 Å apart, and corrected them likewise. That changed their energies by −0.02 eV at 0 and +0.01 eV at −1. One more state was run in that cell, but at a charge of 0 in a form that isn't r²SCAN's stable one, a carrier that was held in the first cell didn't stay localised there by our test, which can be too strict, so its energy is less sure. DD-RSH-CAM wasn't run in that cell, and its energies at those charges are given the same changes. Any other charge takes the change of the nearest one that was repeated without a trapped carrier. Where its own hole is spread and not trapped, that state takes the change of the one without it.", "As the Fermi level rises through the gap, the defect's charge goes from +1 to 0, then −1. (+1/0) lies 0.54 eV above the valence-band top and 2.83 eV below the conduction-band bottom. (0/−1) lies 0.56 eV above the valence-band top and 2.81 eV below the conduction-band bottom.", "Counting from the valence-band top, the study from r²SCAN's energies, in HSE06's gap of 2.6 eV, has (0/−1) at 0.60 eV. That puts (0/−1) 2.04 eV below HSE06's conduction-band bottom. That study's energy at a charge of 0 isn't plain r²SCAN's, whose self-interaction tends to spread a carrier. The trapped hole's energy is taken from its orbital, as calculated in the same structure without that carrier.", "At a charge of −1, it has 4 Se at 2.64 Å, where Mg had 4 Se at 2.53 Å. At a charge of 0, with one unpaired electron and 61% of the atoms' spin on one Se, it has 4 Se at 2.66 to 2.81 Å, where Mg had 4 Se at 2.53 Å. At a charge of +1, it has 4 Se at 2.70 to 2.96 Å, where Mg had 4 Se at 2.53 Å, and lies 0.6 Å off the site, and one Se atom has moved 1.0 Å away from the defect's site, and two Se have formed a bond of 2.40 Å.", "The defect's own relaxation in DD-RSH-CAM gained 0.11 eV at +2, 0.04 eV at +1, 0.02 eV at 0 and 0.00 eV at −1. With self-interaction taken out, the study in r²SCAN traps a hole 0.60 eV from the valence-band top, at a charge of 0. Methods can differ by half an eV or more on such a carrier, even on one structure.", "At a charge of 0 the defect can capture an electron from the conduction-band bottom, which frees 2.81 eV. The atoms then move, by 4.5 amu^½ Å in mass-weighted distance, and give 0.48 eV to phonons, so the emission peaks at 2.33 eV. Of that relaxation, 0.12 eV is the correction for the cell's size, mostly for the ions' polarisation beyond it. The motion and its forces are only those within the cell. By the forces that set off that motion, the phonons' mean energy is 22 meV, and so the Huang–Rhys factor is 22. That makes the band 0.24 eV wide at half its height in the cold, and 0.38 eV at 300 K. The two states' parabolas cross 2.8 eV up, which is the classical barrier to capture without light. Any error in DD-RSH-CAM's gap passes into these energies. Stiff modes rule the phonons' mean energy, so the Huang–Rhys factor is a lower bound. This hybrid's light, as it's calculated here, wasn't checked against measurement. In r²SCAN a carrier at a charge of 0 didn't stay localised in the larger supercell. The hybrid wasn't run there, so the first cell's small size may be what holds its own, and this capture's numbers are less sure.", "No starting structure put a second hole into the first one's distortion, so a state with two may lie lower than any here, which would deepen its level or add one.", "The charge 0 is stable by only 0.01 eV, which is within this method's error, so it may not be stable at all.", "The search can miss holes that are trapped on separate anions, and the hybrid was given a further start for them only where its notes say so, on one choice of atoms. So a state with several holes may lie lower than any here, by some tenths of an eV or more, which would move or add levels on the valence band's side.", "This Na has no valence electron left to give once the defect's charge is −1, so at +1 the further holes are on the host's atoms."]}, "run_times": ["HSE06 single point, with a search for lower states, in our DFT code, 2 runs (48 atoms): 126 to 133 s each on 8 vCPUs (AMD EPYC, Intel Xeon).", "HSE06 relaxation, with a search for lower states, in our DFT code, 7 runs (48 atoms): 66 to 1,743 s each on 8 vCPUs (AMD EPYC, Intel Xeon).", "HSE06 band edges of the host in our DFT code (8 atoms): 8 s on 16 vCPUs (AMD EPYC).", "HSE06 relaxation of the host's own cell in our DFT code (8 atoms): 14 s on 8 vCPUs (AMD EPYC).", "HSE06 band edges of the host in our DFT code (8 atoms): 13 s on 8 vCPUs (AMD EPYC).", "DD-RSH-CAM single point, with a search for lower states, in our DFT code, 2 runs (48 atoms): 74 to 152 s each on 8 vCPUs (AMD EPYC).", "DD-RSH-CAM relaxation, with a search for lower states, in our DFT code, 6 runs (48 atoms): 115 to 2,694 s each on 8 vCPUs (AMD EPYC, Intel Xeon).", "DD-RSH-CAM band edges of the host in our DFT code (8 atoms): 13 s on 16 vCPUs (AMD EPYC).", "DD-RSH-CAM relaxation of the host's own cell in our DFT code (8 atoms): 32 s on 8 vCPUs (Intel Xeon).", "DD-RSH-CAM band edges of the host in our DFT code (8 atoms): 18 s on 8 vCPUs (Intel Xeon).", "HSE06 single point of a reference in our DFT code, 2 runs (1 to 2 atoms): 14 to 17 s each on 8 vCPUs (AMD EPYC).", "r²SCAN single point, with a search for lower states, in our DFT code, 3 runs (48 atoms): 39 to 91 s each on 8 vCPUs (AMD EPYC, Intel Xeon).", "r²SCAN single point of a reference in our DFT code, 2 runs (1 to 2 atoms): 3 s each on 8 vCPUs (AMD EPYC)."]}